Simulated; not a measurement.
{"formula": "BaP2O6", "space_group": "P2_12_12_1", "property": "phonon spectrum", "method": {"name": "harmonic phonons by finite displacements in r²SCAN", "program": "The DFT code for the forces and phonopy 4.13 for the dynamical matrices, with our own scripts for the force constants, their interpolation and the sums", "known_error": "In our tests of r²SCAN on insulators without moments, the highest optical frequency at Γ, without any longitudinal shift, was typically 1.3% from the measured one (91 crystals) and the entropy at 298 K 1.2% (62), with nine in ten within about 6 and 4%, but one soft polar mode was 30% too low. Those tests had phonopy's usual interpolation, and not this one, which hasn't been tested against measurement. It's least sure for the softest sound waves, which it can make too stiff or too soft, and so for the displacements, above all in layers, chains or molecules."}, "notes": ["The force constants are from frozen waves at 8 distinct wavevectors, on a superlattice that is at least 9 Å across.", "The LO–TO splitting is from Born charges and ε∞ found by perturbation theory with r²SCAN.", "On a superlattice under 10 Å across the displacements may be off by 5% or more, since it has few of the long waves on which they rest.", "The sums over the modes are given whether or not the crystal survives to each temperature, and leave out anharmonicity and thermal expansion.", "An instability between the calculated wavevectors could be missed, as could a weak one to a uniform strain.", "The Debye temperature is that of a Debye spectrum with the same mean frequency, and can lie far from the usual one, which rests on the sound waves.", "Wavevectors q are in the reciprocal axes of the conventional cell.", "The remaining notes are on the crystal's structure and ground state.", "The gap in r²SCAN is typically 20 to 30% too narrow, by our tests."], "structure": {"cell": {"a": 4.511, "b": 8.35, "c": 13.434}, "sites": [["Ba", "4a", 0.0107, 0.0554, 0.124], ["P", "4a", 0.0368, 0.3234, 0.6536], ["P", "4a", 0.0412, 0.9711, 0.3952], ["O", "4a", -0.0003, 0.868, 0.7402], ["O", "4a", 0.0249, 0.882, 0.2994], ["O", "4a", 0.0309, 0.66, 0.8829], ["O", "4a", 0.0384, 0.3814, 0.0127], ["O", "4a", 0.1319, 0.6391, 0.1155], ["O", "4a", 0.1342, 0.9558, 0.9154]], "relaxed_in": "r²SCAN", "starting_structure": "a measured one from the Crystallography Open Database"}, "values": {"has_imaginary_modes": false, "highest_frequency_cm-1": 1335, "optical_frequencies_at_gamma_cm-1": [33, 53, 55, 61, 65, 66, 73, 87, 90, 91, 92, 94, 107, 112, 114, 114, 115, 121, 125, 129, 129, 138, 141, 144, 149, 159, 159, 162, 172, 179, 181, 188, 188, 218, 222, 223, 232, 272, 273, 277, 282, 286, 293, 295, 301, 376, 377, 380, 382, 398, 398, 400, 400, 426, 428, 429, 430, 480, 481, 490, 492, 494, 495, 498, 502, 547, 548, 555, 555, 597, 597, 599, 602, 673, 682, 684, 685, 759, 764, 764, 765, 851, 851, 851, 851, 1005, 1008, 1012, 1013, 1078, 1083, 1083, 1093, 1151, 1153, 1157, 1159, 1240, 1247, 1250, 1260, 1278, 1287, 1301, 1334], "frequencies_at_zone_boundary_cm-1": {"q = (0, 0, 1/2)": [24, 24, 33, 33, 56, 56, 67, 67, 70, 70, 81, 81, 90, 90, 94, 94, 108, 108, 118, 118, 125, 125, 131, 131, 142, 142, 155, 155, 157, 157, 177, 177, 186, 186, 189, 189, 219, 219, 228, 228, 273, 273, 279, 279, 289, 289, 299, 299, 376, 376, 382, 382, 398, 398, 400, 400, 427, 427, 430, 430, 481, 481, 492, 492, 494, 494, 501, 501, 547, 547, 555, 555, 597, 597, 601, 601, 682, 682, 685, 685, 761, 761, 768, 768, 851, 851, 851, 851, 1006, 1006, 1014, 1014, 1080, 1080, 1092, 1092, 1153, 1153, 1158, 1158, 1248, 1248, 1266, 1266, 1284, 1284, 1334, 1334], "q = (0, 1/2, 0)": [36, 36, 49, 49, 65, 65, 73, 73, 78, 78, 81, 81, 84, 84, 96, 96, 115, 115, 122, 122, 126, 126, 128, 128, 137, 137, 157, 157, 164, 164, 169, 169, 173, 173, 178, 178, 224, 224, 227, 227, 278, 278, 281, 281, 289, 289, 295, 295, 379, 379, 380, 380, 398, 398, 401, 401, 428, 428, 430, 430, 488, 488, 493, 493, 495, 495, 499, 499, 550, 550, 552, 552, 598, 598, 605, 605, 676, 676, 685, 685, 759, 759, 772, 772, 851, 851, 851, 851, 1008, 1008, 1019, 1019, 1078, 1078, 1115, 1115, 1152, 1152, 1159, 1159, 1239, 1239, 1258, 1258, 1303, 1303, 1313, 1313], "q = (0, 1/2, 1/2)": [56, 56, 56, 56, 59, 59, 60, 60, 81, 81, 85, 85, 89, 89, 95, 95, 102, 102, 110, 110, 130, 130, 131, 131, 139, 139, 158, 158, 166, 166, 168, 168, 175, 175, 179, 179, 224, 224, 227, 227, 278, 278, 281, 281, 289, 289, 295, 295, 379, 379, 379, 379, 398, 398, 401, 401, 428, 428, 430, 430, 488, 488, 492, 492, 497, 497, 497, 497, 550, 550, 552, 552, 599, 599, 604, 604, 676, 676, 685, 685, 760, 760, 771, 771, 851, 851, 851, 851, 1008, 1008, 1018, 1018, 1079, 1079, 1109, 1109, 1152, 1152, 1158, 1158, 1242, 1242, 1258, 1258, 1308, 1308, 1310, 1310], "q = (1/2, 1/2, 0)": [66, 66, 67, 67, 81, 81, 82, 82, 92, 92, 93, 93, 102, 102, 107, 107, 115, 115, 124, 124, 125, 125, 128, 128, 138, 138, 141, 141, 168, 168, 170, 170, 193, 193, 195, 195, 274, 274, 275, 275, 286, 286, 293, 293, 325, 325, 327, 327, 341, 341, 345, 345, 424, 424, 425, 425, 435, 435, 435, 435, 474, 474, 475, 475, 500, 500, 501, 501, 544, 544, 545, 545, 555, 555, 555, 555, 734, 734, 735, 735, 749, 749, 750, 750, 945, 945, 948, 948, 983, 983, 986, 986, 1113, 1113, 1114, 1114, 1118, 1118, 1122, 1122, 1244, 1244, 1244, 1244, 1278, 1278, 1278, 1278], "q = (1/2, 1/2, 1/2)": [67, 67, 67, 67, 81, 81, 81, 81, 91, 91, 91, 91, 106, 106, 106, 106, 120, 120, 120, 120, 127, 127, 127, 127, 139, 139, 139, 139, 169, 169, 169, 169, 194, 194, 194, 194, 274, 274, 274, 274, 289, 289, 289, 289, 326, 326, 326, 326, 343, 343, 343, 343, 425, 425, 425, 425, 435, 435, 435, 435, 475, 475, 475, 475, 500, 500, 500, 500, 545, 545, 545, 545, 555, 555, 555, 555, 735, 735, 735, 735, 749, 749, 749, 749, 946, 946, 946, 946, 984, 984, 984, 984, 1113, 1113, 1113, 1113, 1120, 1120, 1120, 1120, 1244, 1244, 1244, 1244, 1278, 1278, 1278, 1278], "q = (1/2, 0, 0)": [69, 69, 77, 77, 79, 79, 83, 83, 90, 90, 95, 95, 105, 105, 110, 110, 117, 117, 120, 120, 126, 126, 130, 130, 133, 133, 143, 143, 161, 161, 177, 177, 194, 194, 199, 199, 270, 270, 278, 278, 281, 281, 291, 291, 324, 324, 326, 326, 339, 339, 342, 342, 424, 424, 425, 425, 434, 434, 437, 437, 471, 471, 479, 479, 500, 500, 508, 508, 543, 543, 547, 547, 555, 555, 556, 556, 733, 733, 736, 736, 748, 748, 750, 750, 945, 945, 947, 947, 982, 982, 991, 991, 1113, 1113, 1114, 1114, 1117, 1117, 1122, 1122, 1243, 1243, 1246, 1246, 1270, 1270, 1285, 1285], "q = (1/2, 0, 1/2)": [69, 69, 75, 75, 81, 81, 83, 83, 89, 89, 99, 99, 104, 104, 106, 106, 117, 117, 124, 124, 126, 126, 128, 128, 137, 137, 137, 137, 162, 162, 178, 178, 194, 194, 200, 200, 271, 271, 278, 278, 281, 281, 291, 291, 325, 325, 326, 326, 338, 338, 342, 342, 424, 424, 424, 424, 434, 434, 437, 437, 471, 471, 478, 478, 501, 501, 508, 508, 543, 543, 547, 547, 556, 556, 556, 556, 733, 733, 736, 736, 748, 748, 750, 750, 945, 945, 946, 946, 984, 984, 988, 988, 1113, 1113, 1114, 1114, 1117, 1117, 1122, 1122, 1244, 1244, 1245, 1245, 1270, 1270, 1284, 1284]}, "dispersion_cm-1": {"(ζ, 0, 0)": {"ζ = 0": [0, 0, 0, 33, 53, 55, 61, 65, 66, 73, 87, 90, 91, 92, 107, 111, 114, "…", 1260, 1278, 1287, 1301, 1334], "ζ = 1/4*": [46, 50, 52, 65, 70, 72, 76, 78, 82, 85, 99, 101, 103, 104, 109, "…", 1256, 1273, 1274, 1291, 1307], "ζ = 1/2": [69, 69, 77, 77, 79, 79, 83, 83, 90, 90, 95, 95, 105, 105, 110, 110, 117, 117, 120, 120, 126, 126, 130, 130, 133, 133, 143, 143, 161, 161, "…", 1122, 1122, 1243, 1243, 1246, 1246, 1270, 1270, 1285, 1285]}, "(0, ζ, 0)": {"ζ = 0": [0, 0, 0, 33, 53, 55, 61, 65, 66, 73, 87, 90, 91, 92, 94, 112, 114, "…", 1275, 1278, 1301, 1306, 1334], "ζ = 1/4*": [20, 26, 40, 47, 56, 57, 64, 66, 67, 81, 84, 85, 90, 93, 98, "…", 1264, 1294, 1301, 1305, 1328], "ζ = 1/2": [36, 36, 49, 49, 65, 65, 73, 73, 78, 78, 81, 81, 84, 84, 96, 96, 115, 115, 122, 122, 126, 126, 128, 128, 137, 137, 157, 157, 164, 164, "…", 1159, 1159, 1239, 1239, 1258, 1258, 1303, 1303, 1313, 1313]}, "(0, 0, ζ)": {"ζ = 0": [0, 0, 0, 33, 53, 55, 61, 65, 66, 73, 87, 90, 91, 92, 94, 107, 112, "…", 1273, 1278, 1287, 1334, 1335], "ζ = 1/4*": [12, 17, 28, 33, 46, 61, 64, 66, 68, 72, 79, 88, 91, 92, 94, "…", 1270, 1280, 1286, 1334, 1335], "ζ = 1/2": [24, 24, 33, 33, 56, 56, 67, 67, 71, 71, 81, 81, 90, 90, 94, 94, 108, 108, 118, 118, 125, 125, 131, 131, 142, 142, 155, 155, 157, 157, "…", 1158, 1158, 1248, 1248, 1266, 1266, 1284, 1284, 1334, 1334]}}, "density_of_states": {"bin_width_cm-1": 100, "percent_of_modes": [12, 21, 9, 7, 10, 10, 2, 5, 2, 4, 4, 5, 7, 1]}, "mean_frequency_cm-1": 495, "mean_frequency_by_element_cm-1": {"Ba": 90, "P": 632, "O": 517}, "debye_temperature_of_the_mean_frequency_K": 950, "widest_gap_cm-1": 75, "branch_groups": [{"branches": 36, "range_cm-1": [0, 200], "kinetic_energy_percent": {"O": 52, "Ba": 33, "P": 15}}, {"branches": 12, "range_cm-1": [218, 328], "kinetic_energy_percent": {"O": 87, "P": 12}}, {"branches": 4, "range_cm-1": [338, 383], "kinetic_energy_percent": {"O": 82, "P": 18}}, {"branches": 8, "range_cm-1": [392, 441], "kinetic_energy_percent": {"O": 86, "P": 14}}, {"branches": 16, "range_cm-1": [471, 606], "kinetic_energy_percent": {"O": 70, "P": 30}}, {"branches": 4, "range_cm-1": [673, 738], "kinetic_energy_percent": {"O": 64, "P": 36}}, {"branches": 4, "range_cm-1": [747, 776], "kinetic_energy_percent": {"P": 55, "O": 45}}, {"branches": 4, "range_cm-1": [851, 957], "kinetic_energy_percent": {"O": 83, "P": 17}}, {"branches": 4, "range_cm-1": [982, 1021], "kinetic_energy_percent": {"O": 88, "P": 12}}, {"branches": 8, "range_cm-1": [1078, 1166], "kinetic_energy_percent": {"O": 72, "P": 28}}, {"branches": 8, "range_cm-1": [1238, 1335], "kinetic_energy_percent": {"O": 54, "P": 46}}], "zero_point_energy_meV_per_atom": 92.1, "vibrational_free_energy_meV_per_atom": {"50 K": 92, "100 K": 90, "200 K": 80, "298 K": 64, "600 K": -17, "1000 K": -175}, "vibrational_entropy_J_per_K_mol_atoms": {"50 K": 1.9, "100 K": 5.8, "200 K": 12.9, "298 K": 18.7, "600 K": 32.0, "1000 K": 43.5}, "isochoric_heat_capacity_J_per_K_mol_atoms": {"50 K": 3.8, "100 K": 7.8, "200 K": 12.9, "298 K": 16.2, "600 K": 21.3, "1000 K": 23.4}, "isochoric_specific_heat_at_298_K_J_per_g_K": 0.495, "mean_on_site_force_constant_N_per_m": {"Ba": 80, "P": 1028, "O": 377}, "rms_displacement_along_one_axis_at_298_K_Å": {"Ba": 0.099, "P": 0.085, "O": 0.11}, "rms_displacement_along_one_axis_at_0_K_Å": {"Ba": 0.039, "P": 0.043, "O": 0.062}, "rms_displacement_by_axis_at_298_K_Å": {"Ba": {"a": 0.095, "b": 0.106, "c": 0.094}, "P": {"a": 0.076, "b": 0.087, "c": 0.092}, "O": {"a": 0.105, "b": 0.109, "c": 0.114}}}, "ground_state": {"method": "r²SCAN", "program": "dft", "energy_above_hull_meV_per_atom": 0, "magnetic_order": "none"}, "notes_on_the_results": {"notes": ["For the interpolation, each force constant, apart from the dipoles' part, which is summed by Ewald's method, is shared among its pair's periodic images, with weights that fall as the seventh power of their distance, and the shares are then adjusted to meet Born and Huang's conditions of rotational invariance and zero stress. That leaves the modes at the superlattice's own wavevectors as they were calculated.", "The optical frequencies at Γ are without the shift of the longitudinal modes, which takes none above the highest.", "The zone's boundary is listed only where a wave doubles the cell. The softest mode there has 51% of its kinetic energy on Ba, 30% on O and 19% on P, and moves the atoms mostly along b.", "The dispersion's lines are in the reciprocal axes of the conventional cell, and run from Γ up to the wave that doubles the primitive cell. A point with * is interpolated, which is least sure for the lowest branches, and can make a real mode imaginary, or an imaginary one real. At ζ = 0 the longitudinal modes have their shift for that direction. On a superlattice under 10 Å across, a low mode with * can be off by half or more, as one was in our test of HfVGe. Only the lowest and the highest modes are listed, and … stands for the rest."]}, "run_times": {"this_property": ["r²SCAN single point (36 atoms, 32 k-points): 74 s on 4 vCPUs (AMD EPYC).", "r²SCAN single point, 245 runs: from 14 s (36 atoms, 32 k-points) to 69 s (72 atoms, 16 k-points) on 16 vCPUs, summing to 1.9 h.", "r²SCAN DFPT permittivity and Born charges with their ground state (36 atoms, 24 k-points, further k-points of its own for the field's response): 36 s on 16 vCPUs (AMD EPYC).", "phonopy, phonon spectrum and thermal properties from given force constants (36 atoms): 5 s on 4 vCPUs (AMD EPYC).", "phonopy, phonon spectrum and thermal properties from given force constants (36 atoms): 58 s on 1 vCPU (Intel Xeon).", "phonopy, phonon density of states from given force constants (36 atoms): 9 s on 1 vCPU (Intel Xeon).", "phonopy, phonon dispersion from given force constants (36 atoms): 2 s on 1 vCPU (Intel Xeon).", "Together these used 31 vCPU-hours."]}}